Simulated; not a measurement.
{"formula": "MnFeF5·2H2O", "space_group": "Imma", "property": "relaxed structure and formation energy", "method": {"name": "r²SCAN+U (U = 1.7 eV on Mn and 2.5 eV on Fe)", "program": "dft", "known_error": "On oxides and halides with a U in our tests, it missed measured formation enthalpies by 0.03 eV per atom and volumes by 1% on average. Its competing phases and elements may have used any of our builds. Put on one zero, their energies agreed within 0.13 meV per atom in nine of ten, but about one magnetic run in fifty ended in another state."}, "notes": ["The hull is built from a list of measured and predicted phases of these elements, in the same method. Most of those were relaxed by a learned potential and then loosely by DFT, which in a few left the potential's cell as it was.", "The energies of the metals with a U, and of O₂, F₂ and Cl₂, each have a shift that is fitted to measured formation enthalpies.", "In our tests on fluorides of Cr and Co, the method favoured the metal's higher valence by about 0.2 eV per metal atom, which bears on the energy above the hull.", "The formation energy leaves out zero-point energy, which matters with so much hydrogen.", "A label such as F1 counts that element's sites, in the structure's order.", "Our list of phases has no other structure of this formula, so none was compared.", "In our tests on five chlorides and bromides, the gap in r²SCAN with a U was up to 1.5 eV too narrow. We have tested no fluoride, whose gap may be several eV too narrow.", "r²SCAN+U can choose the wrong magnetic order, or give one to a crystal that really has none."], "caution": "Some of these results are doubtful; see the notes after them.", "structure": {"cell": {"a": 7.58, "b": 10.953, "c": 6.614}, "sites": [["Mn", "4a", 0, 0, 0], ["Fe", "4c", 0.25, 0.25, 0.25], ["O", "8h", 0, 0.0678, 0.6948], ["H", "16j", 0.1024, 0.0897, 0.6142], ["F", "4e", 0, 0.25, 0.3269], ["F", "16j", 0.2085, 0.1243, 0.0504]], "relaxed_in": "r²SCAN+U (U = 1.7 eV on Mn and 2.5 eV on Fe)", "before_relaxation": {"source": "a measured one from the Crystallography Open Database", "space_group": "Imma", "cell": {"a": 7.564, "b": 10.901, "c": 6.732}, "sites": [["Mn", "4a", 0, 0, 0], ["Fe", "4c", 0.25, 0.25, 0.25], ["O", "8h", 0, 0.0711, 0.7], ["H", "16j", 0.08, 0.096, 0.65], ["F", "4e", 0, 0.25, 0.3237], ["F", "16j", 0.2076, 0.1252, 0.0556]]}}, "values": {"formation_energy_eV_per_atom": -2.01, "energy_above_hull_meV_per_atom": 0, "band_gap_eV": 1.59, "gap_is_direct": true, "least_direct_gap_eV": 1.59, "density_g_per_cm3": 2.92, "volume_Å3_per_atom": 10.56, "magnetic_order": "ferrimagnetic", "kind_of_order_is_decided_in_this_method": true, "net_moment_μB_per_formula_unit": 0.0, "dimensions_of_bonding": 3, "is_polar": false, "nearest_neighbours_Å": {"O–H": 0.97, "H–F": 1.84, "Fe–F": 1.93, "Mn–F": 2.11}, "neighbours": {"Mn": "4 F at 2.11 Å and 2 O at 2.15 Å [MnF₄O₂ octahedron, angles 83 to 97°]", "Fe": "6 F (4 at 1.93 and 2 at 1.96 Å) [FeF₆ octahedron]", "O": "2 H at 0.97 Å (106° apart) and 1 Mn at 2.15 Å", "H": "1 O at 0.97 Å, facing 1 F at 1.84 Å (O–H···F 176°)", "F1": "2 Fe at 1.96 Å (150° apart)", "F2": "1 H at 1.84 Å (bonded to another atom), 1 Fe at 1.93 Å and 1 Mn at 2.11 Å (Fe–F–Mn 134°)"}, "shortest_distances_of_other_pairs_Å": {"Mn–Fe": 3.72, "Fe–Fe": 3.79}, "lowest_mixture_of_other_formulas": [{"formula": "FeF3·2H2O", "space_group": "P2_1/c", "share_of_atoms": 0.769, "formation_energy_eV_per_atom": -1.725, "structure_is_by_analogy": true}, {"formula": "MnF2", "space_group": "P4_2/mnm", "share_of_atoms": 0.231, "formation_energy_eV_per_atom": -2.953, "structure_is_from": "the Materials Project"}], "energy_above_that_mixture_meV_per_atom": -2}, "measured": ["Measured at an unlisted temperature: a = 7.564 Å, b = 10.901 Å and c = 6.732 Å (Laligant et al., Zeitschrift für Kristallographie 181, 1, 1987; COD 1000227). The relaxed volume is 1.1% smaller. In the measured cell, the relaxed fractional coordinates put every atom but H within 0.05 Å of its measured place, and every H within 0.31 Å. A measured place of H is often rough, above all where it was found with X-rays, which hardly see H and put it too near the atom that it is bonded to.", "Measured: saturation moment per atom 0.192 μB (powder, spontaneous moment, low temperature, magnetization).", "Measured: volume 10.21 Å³/atom (diffraction).", "Measured: volume 10.67 Å³/atom (diffraction)."], "notes_on_the_results": {"notes": ["DFT reaches this structure both by itself and after a learned potential has taken the relaxation's first steps. No distortion of lower symmetry was looked for, except any that an order of spins or orbitals brings, so the crystal may be unstable against one.", "Through its 2 O and 4 F, Mn shares corners with 4 Fe. Through its 6 F, Fe shares corners with 4 Mn and 2 Fe (Fe–F–Fe 150°).", "The formation energy is relative to Mn's fitted energy, Fe's fitted energy, O₂'s fitted energy, H₂ molecules and F₂'s fitted energy.", "The relaxed crystal is itself among the listed phases, one from the Materials Project, and the Materials Project or the COD lists a sample in its space group.", "A non-collinear magnetic order, of which none was calculated, is likely to be lower.", "Occupations of the d shells' natural orbitals, out of 1 for each spin, with U = 2.5 eV on Fe and 1.7 eV on Mn: Mn, majority 1.00 × 3, 0.99, 0.98 and minority 0.08, 0.07, 0.03, 0.02 × 2; Fe, majority 0.99 × 5 and minority 0.22, 0.18, 0.09, 0.08 × 2.", "The band gap is direct, at the zone-boundary point k = (0, 1, 0). Both edges of the gap belong to the spin of the positive moments. Here k is in the reciprocal axes of the conventional cell."]}, "run_times": {"relaxation_and_ground_state": ["The learned potential PET-OMat, first guess at the structure, which DFT may not use (26 atoms): 10 s on 4 vCPUs (AMD EPYC).", "r²SCAN+U single point, 7 runs (26 atoms, spin-polarised): from 12 s (45 k-points, light settings) to 21 s (45 k-points) on 4 vCPUs (AMD EPYC), summing to 1.9 min.", "r²SCAN+U single point, 13 runs (spin-polarised): from 6 s (26 atoms, 45 k-points, light settings) to 24 s (52 atoms, 24 k-points, light settings) on 16 vCPUs (AMD EPYC), summing to 3.0 min.", "r²SCAN+U relaxation, 4 runs (spin-polarised): from 11 s (26 atoms, 45 k-points, 5 steps) to 32 s (52 atoms, 24 k-points, 5 steps) on 16 vCPUs (AMD EPYC), summing to 73 s.", "r²SCAN+U single point with band energies, 2 runs (26 atoms, 144 k-points, spin-polarised): 14 s (bands at 19 k-points) and 18 s (bands at 54 k-points) on 16 vCPUs (AMD EPYC).", "Together these used 85 vCPU-minutes."]}}